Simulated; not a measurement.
{"formula": "BaSr5Ga4", "space_group": "C2/m", "property": "Bader charges", "method": {"name": "r²SCAN, with Bader's analysis of the density", "program": "our DFT code", "known_error": "In our tests on over 100 crystals, our DFT code's and VASP's mean charges of an element differed by 0.01 e in the median, and by about 0.3 e at most, in perchlorates, where our DFT code's match a calculation with all the electrons."}, "notes": ["Sites are numbered by element in the order of the structure's list, and are given only where an element's atoms differ by 0.05 e or more.", "A Bader charge is not an oxidation state: in a salt it's usually smaller, and in an alloy it also counts how the atoms share the space.", "Our own script averages the atoms' charges, and gives any maximum of the density on a bond between two like atoms of a non-metal or metalloid to those atoms.", "Electrons between the atoms, as in an electride, count as an atom's unless the density has a maximum there."], "caution": "The crystal's structure or ground state is in some doubt; see the notes after the results.", "structure": {"cell": {"a": 16.443, "b": 5.413, "c": 8.09, "beta": 92.54}, "sites": [["Ba", "2a", 0, 0, 0], ["Sr", "2c", 0, 0, 0.5], ["Sr", "4i", 0.3319, 0, 0.4914], ["Sr", "4i", 0.3345, 0, 0.9923], ["Ga", "4i", 0.1617, 0, 0.7517], ["Ga", "4i", 0.4893, 0, 0.2676]], "relaxed_in": "r²SCAN", "starting_structure": "a calculated one from the Alexandria database"}, "values": {"mean_charges_e": {"Ba": 1.0, "Sr": 1.2, "Ga": -1.75}, "charges_of_unlike_sites_e": {"Ga1": -1.97, "Ga2": -1.54}, "mean_basin_volumes_Å3": {"Ba": 33.0, "Sr": 25.8, "Ga": 49.5}}, "ground_state": {"method": "r²SCAN", "program": "our DFT code", "energy_above_hull_meV_per_atom": 113, "magnetic_order": "ferromagnetic", "kind_of_order_is_decided_in_this_method": false}, "notes_on_the_results": {"notes": ["The remaining notes are on the crystal's structure and ground state.", "The magnetic order is undecided, since no order with opposed spins was tried. DFT often gives a metal weak moments that the real one lacks, so this one's may not be real."]}, "run_times": {"this_property": ["Our DFT code, r²SCAN single point with Bader charges (10 atoms, 240 k-points, spin-polarised): 2.0 min on 16 vCPUs (Intel Xeon)."]}}